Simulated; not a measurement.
{"formula": "Mg5ZrPd6", "space_group": "Immm", "property": "plasma frequency and Fermi velocity", "method": {"name": "r²SCAN", "program": "The DFT code and BoltzTraP2 26.3.1", "known_error": "In our tests on 28 metals, its plasma frequencies missed the measured ones by 13% in the median and were mostly too high, most of all in the magnets Fe and FeSn, at 1.7 and 2.6 times the measured."}, "notes": ["BoltzTraP2 interpolated the bands from 454 irreducible k-points. The sums over the Fermi surface are at 300 K, without spin–orbit coupling. The plasma frequency is Drude's, unscreened. All electrons are taken to have one mean free path λ, which isn't calculated. Correlations that make electrons heavier are left out."], "values": {"plasma_frequency_eV": 4.69, "rms_fermi_velocity_1e5_m_per_s": 5.63, "resistivity_times_mean_free_path_1e-16_ohm_m2": 13.7, "lowest_plasma_frequency_eV": 4.27, "highest_plasma_frequency_eV": 5.29, "resistivity_times_mean_free_path_along_best_axis_1e-16_ohm_m2": 11.4, "resistivity_times_mean_free_path_along_worst_axis_1e-16_ohm_m2": 15.8}, "structure": {"cell": {"a": 4.577, "b": 6.321, "c": 13.556}, "sites": [["Mg", "2a", 0, 0, 0], ["Mg", "4i", 0, 0, 0.3313], ["Mg", "4j", 0.5, 0, 0.1669], ["Zr", "2d", 0.5, 0, 0.5], ["Pd", "4h", 0, 0.2521, 0.5], ["Pd", "8l", 0, 0.2513, 0.1657]], "relaxed_in": "r²SCAN", "starting_structure": "a calculated one from the Alexandria database"}, "ground_state": {"method": "r²SCAN", "program": "dft", "energy_above_hull_meV_per_atom": 2, "magnetic_order": "none"}, "notes_on_the_results": {"notes": ["The plasma frequency is 5.29 eV along a, 4.44 along c and 4.27 along b, with a root mean square of 4.69. On their own k-mesh, these sums have 0.43 states per eV and atom at the Fermi level.", "The resistivity times λ is 11.4 × 10⁻¹⁶ Ω m² along a, 14.8 along c and 15.8 along b, with a harmonic mean of 13.7."]}, "run_times": {"this_property": ["r²SCAN single point with band energies, 5 runs (12 atoms, 240 k-points): from 9 s (bands at 77 k-points) to 21 s (bands at 320 k-points) on 16 vCPUs (AMD EPYC), summing to 84 s.", "BoltzTraP2, band interpolation and Boltzmann transport, 3 runs (12 atoms, 7 bands): from 6 s (77 irreducible k-points) to 8 s (454 irreducible k-points) on 4 vCPUs (Intel Xeon), summing to 21 s.", "Together these used 24 vCPU-minutes."]}}